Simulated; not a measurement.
{"formula": "Ba6Au3In", "space_group": "P2_1/m", "property": "electric field gradients and quadrupole couplings", "method": {"name": "r²SCAN", "program": "dft", "known_error": "These runs use's own PAW data, which differ from the ground state's."}, "notes": ["The gradients are for atoms at rest. Vzz is the tensor's principal value of largest size. A coupling is the size of eQVzz/h, for the isotope's tabulated quadrupole moment Q (Stone, IAEA, INDC(NDS)-0833, 2021). A site's number counts its element's sites in the structure's order.", "Spin–orbit coupling is left out, which can move the gradients at and beside Au and In. In our tests it moved some heavy elements' by next to nothing, and Bi's in Bi₂Se₃ by over half."], "values": {"sites": {"Ba1": {"Vzz_1e21_V_per_m2": 2.13, "asymmetry": 0.0, "isotope": "137Ba", "quadrupole_coupling_size_MHz": 12.2, "highest_NQR_line_MHz": 6.08}, "Ba2": {"Vzz_1e21_V_per_m2": -2.07, "asymmetry": 0.45, "isotope": "137Ba", "quadrupole_coupling_size_MHz": 11.8, "highest_NQR_line_MHz": 6.1}, "Ba3": {"Vzz_1e21_V_per_m2": 4.03, "asymmetry": 0.17, "isotope": "137Ba", "quadrupole_coupling_size_MHz": 23.0, "highest_NQR_line_MHz": 11.6}, "Ba4": {"Vzz_1e21_V_per_m2": 7.12, "asymmetry": 0.41, "isotope": "137Ba", "quadrupole_coupling_size_MHz": 40.6, "highest_NQR_line_MHz": 20.9}, "Ba5": {"Vzz_1e21_V_per_m2": -4.43, "asymmetry": 0.13, "isotope": "137Ba", "quadrupole_coupling_size_MHz": 25.3, "highest_NQR_line_MHz": 12.7}, "Ba6": {"Vzz_1e21_V_per_m2": 7.02, "asymmetry": 0.02, "isotope": "137Ba", "quadrupole_coupling_size_MHz": 40.1, "highest_NQR_line_MHz": 20.0}, "Au1": {"Vzz_1e21_V_per_m2": 2.93, "asymmetry": 0.77, "Vzz_axis": "at 46° to its shortest bond (to Ba)", "isotope": "197Au", "quadrupole_coupling_size_MHz": 38.7, "highest_NQR_line_MHz": 21.2}, "Au2": {"Vzz_1e21_V_per_m2": 3.93, "asymmetry": 0.29, "Vzz_axis": "along c", "isotope": "197Au", "quadrupole_coupling_size_MHz": 51.9, "highest_NQR_line_MHz": 26.3}, "Au3": {"Vzz_1e21_V_per_m2": -11.2, "asymmetry": 0.28, "Vzz_axis": "at 88° to its shortest bond (to Ba)", "isotope": "197Au", "quadrupole_coupling_size_MHz": 149, "highest_NQR_line_MHz": 75.3}, "In": {"Vzz_1e21_V_per_m2": 11.3, "asymmetry": 0.6, "isotope": "115In", "quadrupole_coupling_size_MHz": 212, "highest_NQR_line_MHz": 34.2}}}, "structure": {"cell": {"a": 13.648, "b": 4.753, "c": 14.086, "beta": 108.67}, "sites": [["Ba", "2e", 0.0254, 0.25, 0.3881], ["Ba", "2e", 0.1079, 0.25, 0.9453], ["Ba", "2e", 0.3746, 0.25, 0.5338], ["Ba", "2e", 0.5758, 0.25, 0.9075], ["Ba", "2e", 0.7043, 0.25, 0.2452], ["Ba", "2e", 0.7741, 0.25, 0.7342], ["Au", "2e", 0.0554, 0.25, 0.1637], ["Au", "2e", 0.3401, 0.25, 0.9209], ["Au", "2e", 0.8163, 0.25, 0.4991], ["In", "2e", 0.4479, 0.25, 0.2961]], "relaxed_in": "r²SCAN", "starting_structure": "a calculated one from the Alexandria database"}, "ground_state": {"method": "r²SCAN", "program": "dft", "energy_above_hull_meV_per_atom": 39, "magnetic_order": "none"}, "notes_on_the_results": {"notes": ["By Löwdin's projections in the DFT code, Au1's d orbitals hold 9.71 electrons, and dxy + dx²−y² − (dxz + dyz)/2 − dz² is 0.00, with z along the axis of Vzz; Au2's d orbitals hold 9.71 electrons, and dxy + dx²−y² − (dxz + dyz)/2 − dz² is 0.00, with z along the axis of Vzz; Au3's d orbitals hold 9.71 electrons, and dxy + dx²−y² − (dxz + dyz)/2 − dz² is −0.01, with z along the axis of Vzz. These counts move charge from anions to cations, so they compare only between sites with like neighbours, and to about 0.03 electron. A positive imbalance makes Vzz more positive, but uneven p orbitals, which aren't counted, often outweigh it.", "The gradient at Au1, Au2 and Au3 is less sure than the known error says. Those of linear gold(I) were 11 to 38% too small, and those of square-planar gold(III) up to 1.9 mm/s off, most of all where the measured one is near zero.", "At Ba1, Ba2, Ba3, Ba4, Ba5, Ba6 and In, a coarser mesh of k-points may change the gradient by up to a quarter, or by 0.04 × 10²¹ V/m² where it is small."]}, "run_times": {"this_property": ["r²SCAN single point with electric field gradients (20 atoms, 216 k-points): 60 s on 16 vCPUs (Intel Xeon).", "r²SCAN single point with electric field gradients on a coarser k-mesh as a check (20 atoms, 108 k-points): 71 s on 4 vCPUs (Intel Xeon).", "r²SCAN single point (20 atoms, 108 k-points): 96 s on 16 vCPUs (Intel Xeon).", "Together these used 46 vCPU-minutes."]}}